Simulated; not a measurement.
{"formula": "FeOF3", "space_group": "P-1", "property": "phonon spectrum", "method": {"name": "harmonic phonons by finite displacements in r²SCAN+U+rVV10", "program": "The DFT code for the forces and phonopy 4.13 for the interpolation, with our own scripts for the force constants and sums", "known_error": "In our tests of r²SCAN on magnetic insulators, mostly with a U, the highest optical frequency at Γ, without any longitudinal shift, was typically 1% from the measured one and at worst 35% (17 crystals), and the entropy, which lacks the spins' part, up to 22% too low (4)."}, "notes": ["The force constants are from frozen waves at 8 distinct wavevectors, on a superlattice that is at least 7 Å across.", "The LO–TO splitting is from Born charges and ε∞ found by perturbation theory with PBEsol+U, on the crystal as relaxed in PBEsol+U, with a U of 3.5 eV on Fe, so the longitudinal modes and the highest frequency are less sure than the rest.", "The sums over the modes are given whether or not the crystal survives to each temperature, and leave out anharmonicity, thermal expansion and the spins' part.", "An instability between the calculated wavevectors could be missed, as could a weak one to a uniform strain.", "The Debye temperature is that of a Debye spectrum with the same mean frequency, and can lie far from the usual one, which rests on the sound waves.", "The dispersion's lines are in the reciprocal axes of the conventional cell, and run from Γ up to the wave that doubles the primitive cell. A point with * is interpolated, which is least sure for the lowest branches, and can make a real mode imaginary. At ζ = 0 the longitudinal modes have their shift for that direction. On a superlattice under 10 Å across, a low mode with * can be off by half or more, as one was in our test of HfVGe. Here the interpolation may well make the lowest modes too soft.", "Wavevectors q are in the reciprocal axes of the conventional cell.", "The remaining notes are on the crystal's structure and ground state.", "In our tests on five chlorides and bromides, the gap in r²SCAN with a U was up to 1.5 eV too narrow. We have tested no fluoride, whose gap may be several eV too narrow.", "r²SCAN+U+rVV10 can choose the wrong magnetic order, or give one to a crystal that really has none."], "caution": "Some of these results are doubtful; see the notes after them.", "values": {"has_imaginary_modes": null, "highest_frequency_cm-1": 1611, "optical_frequencies_at_gamma_cm-1": [55, 64, 82, 96, 103, 107, 116, 175, 175, 177, 194, 197, 199, 217, 228, 324, 338, 363, 385, 387, 478, 481, 486, 519, 528, 541, 1611], "frequencies_at_zone_boundary_cm-1": {"q = (0, 0, 1/2)": [17, 29, 34, 51, 62, 75, 97, 99, 102, 118, 173, 175, 177, 195, 199, 202, 217, 228, 324, 338, 363, 385, 387, 480, 481, 519, 528, 534, 540, 1611], "q = (0, 1/2, 1/2)": [26, 48, 57, 72, 76, 78, 97, 98, 117, 165, 166, 181, 185, 189, 190, 220, 224, 265, 266, 356, 358, 437, 442, 473, 475, 524, 524, 537, 544, 1611], "q = (0, 1/2, 0)": [28, 41, 54, 64, 74, 88, 97, 105, 117, 165, 165, 181, 185, 186, 188, 220, 225, 266, 266, 356, 356, 423, 438, 473, 475, 524, 524, 551, 561, 1611], "q = (1/2, 0, 0)": [36, 53, 68, 79, 83, 95, 98, 99, 112, 117, 180, 180, 186, 209, 261, 295, 316, 325, 346, 361, 373, 378, 379, 416, 456, 473, 534, 587, 598, 1609], "q = (1/2, 0, 1/2)": [36, 48, 53, 81, 87, 88, 94, 108, 116, 121, 179, 179, 186, 209, 264, 295, 316, 325, 346, 361, 373, 378, 379, 410, 453, 481, 534, 587, 596, 1609], "q = (1/2, 1/2, 0)": [48, 69, 87, 92, 92, 94, 104, 108, 123, 130, 132, 231, 231, 238, 242, 259, 262, 348, 348, 376, 378, 382, 384, 417, 429, 501, 504, 600, 601, 1609], "q = (1/2, 1/2, 1/2)": [50, 64, 87, 87, 97, 101, 101, 103, 123, 130, 138, 231, 231, 238, 242, 259, 262, 348, 349, 376, 378, 381, 382, 419, 432, 500, 502, 600, 600, 1609]}, "dispersion_cm-1": {"(ζ, 0, 0)": {"ζ = 0": [0, 0, 0, 55, 64, 83, 95, 103, 107, 116, 175, 175, 177, 194, 197, 199, 217, 287, 325, 338, 363, 385, 387, 478, 481, 486, 519, 541, 669, 1611], "ζ = 1/4*": [38, 42, 55, 72, 94, 98, 99, 116, 123, 142, 161, 176, 178, 182, 242, 248, 264, 324, 328, 332, 362, 381, 384, 414, 470, 479, 537, 571, 649, 1610], "ζ = 1/2": [36, 53, 68, 79, 83, 95, 98, 99, 112, 117, 180, 180, 186, 209, 261, 295, 316, 325, 346, 361, 373, 378, 379, 416, 456, 473, 534, 587, 598, 1609]}, "(0, ζ, 0)": {"ζ = 0": [0, 0, 0, 55, 64, 82, 95, 103, 107, 116, 175, 175, 194, 196, 199, 210, 217, 228, 325, 338, 363, 387, 478, 481, 484, 519, 528, 541, 571, 1611], "ζ = 1/4*": [11, 38, 48, 59, 81, 95, 98, 102, 108, 117, 178, 179, 191, 192, 194, 218, 224, 227, 314, 336, 369, 392, 469, 474, 479, 521, 527, 548, 565, 1611], "ζ = 1/2": [28, 41, 54, 64, 74, 88, 97, 105, 117, 165, 165, 181, 185, 186, 188, 220, 225, 266, 266, 356, 356, 423, 438, 473, 475, 524, 524, 551, 561, 1611]}, "(0, 0, ζ)": {"ζ = 0": [0, 0, 0, 55, 64, 82, 95, 103, 107, 116, 175, 175, 177, 194, 199, 199, 217, 228, 325, 338, 363, 385, 387, 478, 481, 519, 523, 528, 541, 1611], "ζ = 1/4*": [11, 19, 21, 53, 64, 79, 96, 102, 103, 117, 174, 175, 177, 195, 199, 201, 217, 228, 324, 338, 363, 385, 387, 479, 481, 519, 528, 529, 541, 1611], "ζ = 1/2": [17, 29, 34, 51, 62, 75, 97, 99, 102, 118, 173, 175, 177, 195, 199, 202, 217, 228, 324, 338, 363, 385, 387, 480, 481, 519, 528, 534, 540, 1611]}}, "density_of_states": {"bin_width_cm-1": 100, "percent_of_modes": [21, 23, 14, 17, 10, 8, 2, 0, 0, 0, 0, 0, 0, 0, 0, 0, 3]}, "mean_frequency_cm-1": 306, "mean_frequency_by_element_cm-1": {"Fe": 268, "O": 341, "F": 307}, "debye_temperature_of_the_mean_frequency_K": 587, "widest_gap_cm-1": 940, "branch_groups": [{"branches": 29, "range_cm-1": [0, 669], "kinetic_energy_percent": {"F": 62, "Fe": 21, "O": 17}}, {"branches": 1, "range_cm-1": [1609, 1611], "kinetic_energy_percent": {"O": 100}}], "zero_point_energy_meV_per_atom": 56.9, "vibrational_free_energy_meV_per_atom": {"50 K": 56, "100 K": 53, "200 K": 38, "298 K": 15, "600 K": -96, "1000 K": -298}, "vibrational_entropy_J_per_K_mol_atoms": {"50 K": 3.4, "100 K": 9.2, "200 K": 19.2, "298 K": 26.8, "600 K": 42.3, "1000 K": 54.5}, "isochoric_heat_capacity_J_per_K_mol_atoms": {"50 K": 5.7, "100 K": 11.1, "200 K": 17.6, "298 K": 20.5, "600 K": 23.3, "1000 K": 24.3}, "isochoric_specific_heat_at_298_K_J_per_g_K": 0.796, "mean_on_site_force_constant_N_per_m": {"Fe": 327, "O": 414, "F": 133}, "rms_displacement_along_one_axis_at_298_K_Å": null, "rms_displacement_along_one_axis_at_0_K_Å": null, "rms_displacement_by_axis_at_298_K_Å": null}, "structure": {"cell": {"a": 3.848, "b": 6.019, "c": 6.687, "alpha": 104.13, "beta": 90.23, "gamma": 90.03}, "sites": [["Fe", "2i", -0.0002, 0.2508, -0.0013], ["O", "2i", 0.496, 0.102, 0.536], ["F", "2i", 0.001, 0.0525, 0.1903], ["F", "2i", 0.0015, 0.5514, 0.1928], ["F", "2i", 0.5001, 0.7487, 0.9981]], "relaxed_in": "r²SCAN+U+rVV10 (U = 2.5 eV on Fe)", "starting_structure": "a calculated one from the Alexandria database"}, "ground_state": {"method": "r²SCAN+U+rVV10", "program": "dft", "energy_above_hull_meV_per_atom": 64, "magnetic_order": "antiferromagnetic"}, "notes_on_the_results": {"notes": ["No mode is imaginary at the wavevectors that were calculated. Between them the interpolation dips to 7i cm⁻¹ in a few modes, which is probably its own error.", "The optical frequencies at Γ are without the shift of the longitudinal modes, which takes none above the highest.", "The zone's boundary is listed only where a wave doubles the cell. The softest mode there has 50% of its kinetic energy on F and 49% on Fe, and moves the atoms mostly along b.", "The displacements are unsettled and may be far off, and the sums at 50 to 200 K are less sure than the rest, since they rest on the longest waves, which the interpolation makes too soft.", "A mode at Γ or on the zone's boundary is too soft, beside the calculation's noise, to be sure of its frequency or that it's real.", "The forces are those of its calculated antiferromagnetic order at 0 K.", "The remaining notes are on the crystal's structure and ground state.", "The crystal's structure is within 0.1 Å of space group P2/m.", "The crystal holds O₂ or O₃ units that are hardly reduced. They gain from oxygen's fitted energy without having reacted, so it looks more stable than it is."]}, "run_times": {"this_property": ["r²SCAN+U+rVV10 single point, 145 runs (spin-polarised): from 16 s (20 atoms, 96 k-points) to 58 s (40 atoms, 48 k-points) on 16 vCPUs (AMD EPYC), summing to 80 min.", "PBEsol+U single point (20 atoms, 36 k-points, spin-polarised): 15 s on 4 vCPUs (AMD EPYC).", "PBEsol+U single point (20 atoms, 144 k-points, spin-polarised): 24 s on 16 vCPUs (AMD EPYC).", "PBEsol+U relaxation, 3 runs (20 atoms, spin-polarised): from 12 s (48 k-points, 2 steps) to 54 s (64 k-points, 12 steps) on 16 vCPUs (AMD EPYC), summing to 89 s.", "PBEsol+U single point with band energies, 2 runs (20 atoms, 120 k-points, spin-polarised): 26 s (bands at 68 k-points) and 37 s (bands at 203 k-points) on 16 vCPUs (AMD EPYC).", "PBEsol+U DFPT permittivity and Born charges with their ground state (20 atoms, 120 k-points, further k-points of its own for the field's response, spin-polarised): 89 s on 16 vCPUs (AMD EPYC).", "phonopy, phonon spectrum and thermal properties from given force constants (10 atoms): 5 s on 4 vCPUs (AMD EPYC).", "phonopy, phonon density of states from given force constants (10 atoms): 3 s on 4 vCPUs (AMD EPYC).", "phonopy, phonon dispersion from given force constants (10 atoms): 2 s on 4 vCPUs (AMD EPYC).", "Together these used 22 vCPU-hours."]}}